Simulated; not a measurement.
{"formula": "Sc6Sn2O", "space_group": "P-3m1", "property": "electric field gradients and quadrupole couplings", "method": {"name": "r²SCAN", "program": "dft", "known_error": "In our tests on 74 crystals, none a known magnet or with a U, 83 quadrupole couplings lay typically 10% from the measured ones, but small ones can be far off, and in four salts with nearly degenerate d orbitals Fe's Mössbauer splittings were mostly 1.6 to 3 times too large."}, "notes": ["The gradients are for atoms at rest. Vzz is the tensor's principal value of largest size. A coupling is the size of eQVzz/h, for the isotope's tabulated quadrupole moment Q (Stone, IAEA, INDC(NDS)-0833, 2021).", "Spin–orbit coupling is left out, which can move the gradients at and beside Sn. In our tests it moved some heavy elements' by next to nothing, and Bi's in Bi₂Se₃ by over half.", "The gradients are those of the magnetic state, whose order, uneven filling of the orbitals or slight distortion can give a site a gradient or an asymmetry that the structure's symmetry forbids. Where it makes a site's atoms differ, the largest is given. An NQR line leaves out the hyperfine field of that order, which would split it.", "The remaining notes are on the crystal's structure and ground state.", "r²SCAN can give a metal moments that are too large, or that the real one lacks, and can choose the wrong order."], "caution": "Some of these results are doubtful; see the notes after them.", "structure": {"cell": {"a": 6.312, "c": 5.197}, "sites": [["Sc", "6i", 0.1662, 0.8338, 0.2519], ["Sn", "2d", "1/3", "2/3", 0.7468], ["O", "1a", 0, 0, 0]], "relaxed_in": "r²SCAN", "starting_structure": "a calculated one from the Alexandria database"}, "values": {"sites": {"Sc": {"Vzz_1e21_V_per_m2": -1.77, "asymmetry": 0.72, "Vzz_axis": "at right angles to c", "isotope": "45Sc", "quadrupole_coupling_size_MHz": 9.41, "highest_NQR_line_MHz": 1.9}, "Sn": {"Vzz_1e21_V_per_m2": 1.43, "asymmetry": 0.0}, "O": {"Vzz_1e21_V_per_m2": -0.94, "asymmetry": 0.0, "isotope": "17O", "quadrupole_coupling_size_MHz": 0.581, "highest_NQR_line_MHz": 0.174}}}, "ground_state": {"method": "r²SCAN", "program": "dft", "energy_above_hull_meV_per_atom": 6, "magnetic_order": "ferromagnetic", "kind_of_order_is_decided_in_this_method": false}, "notes_on_the_results": {"notes": ["At Sn and O, a coarser mesh of k-points may change the gradient by up to a quarter, or by 0.04 × 10²¹ V/m² where it is small.", "The remaining notes are on the crystal's structure and ground state.", "The magnetic order is undecided, since the lowest states are too close to rank with confidence."]}, "run_times": {"this_property": ["r²SCAN single point with electric field gradients, 2 runs (9 atoms, spin-polarised): 29 s (1,200 k-points) and 2.0 min (2,704 k-points) on 16 vCPUs (AMD EPYC)."]}}